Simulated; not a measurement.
{"property": "hyperfine couplings of a paramagnetic defect, as ESR and ENDOR would see them", "host": "bixbyite In₂O₃", "formula": "In2O3", "defect": "an interstitial N", "symbol": "N_i", "charge": 2, "spin_S": "1/2", "method": "Every coupling is calculated by DFT, and not measured, in the plane-wave PAW program VASP 6.6.1 (a patched build), with the tensors as in Szász, Hornos, Marsman and Gali (Phys. Rev. B 88, 075202). Each is under its method's name: the screened hybrid HSE06; DD-PBE0, an unscreened hybrid with a share of 1/ε∞ = 0.232 of exact exchange (with ε∞ from r²SCAN in our DFT code); the meta-GGA r²SCAN; or the GGA PBEsol. With less exact exchange a trapped carrier tends to spread further. The cell has 160 sites, on r²SCAN's lattice from our DFT code, with one mean-value k-point, a cutoff of 400 eV and the PAW files In_d, N and O. The starting structure and the spin came from an earlier search over sites, shapes and spins, in r²SCAN and HSE06 in our DFT code. HSE06 relaxed it at that spin, aiming at forces under 0.05 eV/Å. Each method was then made self-consistent at that one structure and spin, from HSE06's orbitals. To show the one k-point's error, which is probably smaller in the hybrids, PBEsol was also run on a 2×2×2 Monkhorst–Pack mesh. The contact term includes VASP's perturbative term for the core's polarisation at N and O, which VASP finds with a GGA's potential in every method. It leaves out the frozen core's polarisation at In. The calculation is scalar-relativistic, with no spin–orbit coupling, and so has no g shift and no orbital term. It has no vibrations either. Nuclear spins, moments and abundances are from EasySpin's table, after Stone (IAEA INDC(NDS)-0658 and 0650).", "lab_check": "For nuclei other than transition-metal guests' own, the method passed its check against 73 measured couplings of 45 centres: HSE06's median error in a coupling's size was 7%, with 65 within 30%. DD-PBE0's was 7%, r²SCAN's 10% and PBEsol's 19%. HSE06's median error in 16 measured quadrupole couplings' sizes was 8%, and 58 of 71 centres had the point group of their source's model. Signs weren't checked, and many of the measured values were read from abstracts or from others' tables. Another 8 measured centres have no finished calculation.", "known_error": "In tests in HSE06 on a few centres, the largest coupling of the atom with the most spin changed by up to 7% in a cell twice as large (5 centres, in SiC, AlN, Si₃N₄ and HfO₂), by up to 3% with a higher cutoff and finer grids (9 centres), and by under 1% when relaxed further (10). In the first two of those tests, weaker couplings changed by up to 11% and 6%. All of those were at the Γ point. For five more centres in smaller cells of InGaZnO₄, In₂O₃ and ZnO, three of them at a mean-value point, the higher cutoff and finer grids changed none by over 4%. In narrower gaps the spin reaches further, and the errors are larger: for Se⁺ in Si, in PBEsol, 512 sites on a mesh changed the nearest Si's coupling by about 20%, and a weaker one by over a factor of two. Each PAW file was tested on a few small radicals or free ions, against all-electron X2C in PySCF in the same functional, with the coupling's operator by our own code. Each isotope below has VASP's error in a for the worst test with s-like spin, and for the worst with pure p or d spin, whose a comes from polarisation alone, where there was such a test. Those errors are percentages of the all-electron HSE06 value, and a positive one lies on the side away from zero. With p or d spin, much of r²SCAN's and PBEsol's difference from HSE06 in a is this error in the core's treatment, so b and the atoms' spins compare the functionals more fairly. The field gradients weren't tested in that way. Quadrupole couplings of B, Zn, Ga, Ge and In may be somewhat off. Searching 47 defects again, with three times the random moves, found a state that was over 0.1 eV lower at 5 of their 154 stable charges (3%), all in oxides.", "definitions": "Couplings are for H = S·A·I, with the state's whole spin S, and include the sign of the isotope's magnetic moment. The isotropic part a is the contact term. The axial part b is half of the dipolar principal value of largest size, so an axial tensor has a + 2b along its axis and a − b across it. At g = 2, 28.0 MHz splits a line by 1 mT. Vzz is the electric field gradient's principal value of largest size, and η is |Vxx − Vyy|/|Vzz|. In the methods other than HSE06, b and Vzz are from the principal values whose axes lie nearest to HSE06's. An atom's spin is the net spin, in electrons, of all the space that is nearer to it than to any other atom, so a vacancy's is shared among its neighbours. The parts by angular momentum are those within its PAW sphere, which misses much of a diffuse orbital and can take in some of a neighbour's. Places are in Å from the defect's middle. They and the axes are in the Cartesian frame of the primitive cell below. A small v is a vacancy.", "structure_in_HSE06": {"in_words": "One N lies between the sites, with 2 O at 1.34 Å and 1 In at 2.29 Å. Of the host's other atoms, these have drawn apart: In–O from 2.18 to 2.96 Å and In–O from 2.23 to 3.01 Å.", "atoms_as_element_x_y_z_spin": ["N 0.00 0.00 0.00 0.64", "O 1.13 -0.03 -0.71 0.14", "O -0.82 -0.96 -0.44 0.15", "In -0.11 2.07 0.96 0.00", "O -1.56 0.69 1.95 0.00", "In 0.01 -0.61 -2.52 0.00", "O 1.34 1.00 2.16 0.00", "In 2.68 -0.29 0.93 0.00", "O 1.41 -1.77 1.80 0.00", "In -2.68 -0.80 0.94 0.00"]}, "spin_on_all_atoms_by_element": {"HSE06": {"In": 0.02, "N": 0.65, "O": 0.33}, "DD-PBE0": {"In": 0.02, "N": 0.64, "O": 0.34}, "r²SCAN": {"In": 0.02, "N": 0.63, "O": 0.35}, "PBEsol": {"In": 0.04, "N": 0.58, "O": 0.38}, "PBEsol on the mesh": {"In": 0.04, "N": 0.58, "O": 0.38}}, "isotopes": {"¹⁴N": {"I": "1", "γ/2π_MHz/T": 3.078, "Q_barn": 0.02044, "natural_abundance_percent": 99.632, "tests_on_radicals": {"with s-like spin": {"all_electron_a_in_HSE06_MHz": 127, "VASP's_error_percent": {"HSE06": 2, "r²SCAN": 13, "PBEsol": 5}}, "with pure p spin": {"all_electron_a_in_HSE06_MHz": 26.2, "VASP's_error_percent": {"HSE06": 6, "r²SCAN": 67, "PBEsol": 22}}, "VASP's_error_in_b_in_HSE06_percent": 3}}, "¹¹⁵In": {"I": "9/2", "γ/2π_MHz/T": 9.386, "Q_barn": 0.77, "natural_abundance_percent": 95.71, "tests_on_radicals": {"with s-like spin": {"all_electron_a_in_HSE06_MHz": 3007, "VASP's_error_percent": {"HSE06": -3, "r²SCAN": 0, "PBEsol": 1}}, "with pure p spin": {"all_electron_a_in_HSE06_MHz": -489, "VASP's_error_percent": {"HSE06": -3, "r²SCAN": 2, "PBEsol": -2}}, "VASP's_error_in_b_in_HSE06_percent": 0}}, "¹⁷O": {"I": "5/2", "γ/2π_MHz/T": -5.774, "Q_barn": -0.0256, "natural_abundance_percent": 0.038, "tests_on_radicals": {"with s-like spin": {"all_electron_a_in_HSE06_MHz": -275, "VASP's_error_percent": {"HSE06": 3, "r²SCAN": 15, "PBEsol": 6}}, "with pure p spin": {"all_electron_a_in_HSE06_MHz": -58.8, "VASP's_error_percent": {"HSE06": 5, "r²SCAN": 69, "PBEsol": 19}}, "VASP's_error_in_b_in_HSE06_percent": 2}}}, "about_the_shells": "No symmetry was imposed on the runs. The approximate point group has those of the crystal's operations that keep the nearby atoms within 0.07 Å (0.2 Å in a flexible network, if its bonds match), and the main spins and their couplings within 15%, in HSE06 or on a mesh if one was run. Spins and tensors are averaged over it, since the supercell and its k-point often have less symmetry than the defect. Where they split like nuclei by more than that, the group found is too low. A shell is the nuclei of one element that lie about as far from the defect's middle and whose principal values match within about 5% of the largest, by symmetry or by chance. Its values are their mean, and its place, neighbours and axis are those of one of them. Only the defect's own atoms, those with the most spin and the most strongly coupled are given, and none that lies nearly as close to the defect's image in the next cell. The values are for one frozen structure, whose spin can be gathered on fewer atoms than ESR finds. A real centre that hops or tunnels between like distortions shows their average, and one on another of the host's sites may differ.", "approximate_point_group": "C1", "shells": [{"nucleus": "¹⁴N", "count": 1, "role": "the defect's own and the one with the most spin in HSE06", "place_Å": "0.00 0.00 0.00", "neighbours": "2 O at 1.34 Å and 1 In at 2.29 Å", "spin_on_each_atom": {"HSE06": 0.645, "DD-PBE0": 0.642, "r²SCAN": 0.63, "PBEsol": 0.579, "PBEsol on the mesh": 0.579}, "spin_in_its_sphere_in_HSE06": {"s": 0.022, "p": 0.464}, "isotropic_a_MHz": {"HSE06": 41.3, "DD-PBE0": 39.9, "r²SCAN": 57.0, "PBEsol": 24.9, "PBEsol on the mesh": 24.9}, "core's_part_of_a_in_HSE06_MHz": -39.0, "axial_b_MHz": {"HSE06": 39.6, "DD-PBE0": 39.4, "r²SCAN": 39.6, "PBEsol": 34.7, "PBEsol on the mesh": 34.7}, "principal_values_in_HSE06_MHz": [120, 2.6, 0.93], "axis_of_b_in_HSE06": "0.39 -0.60 0.70", "quadrupole_coupling_eQVzz/h_MHz": {"HSE06": 4.82, "DD-PBE0": 4.82, "r²SCAN": 4.86, "PBEsol": 4.73, "PBEsol on the mesh": 4.73}, "η_in_HSE06": 0.31}, {"nucleus": "¹¹⁵In", "count": 1, "place_Å": "0.01 -0.61 -2.52", "from_the_nearest_atom_with_the_most_spin_Å": 2.6, "neighbours": "6 O at 2.09 to 2.27 Å", "spin_on_each_atom": {"HSE06": 0.004, "DD-PBE0": 0.004, "r²SCAN": 0.004, "PBEsol": 0.006, "PBEsol on the mesh": 0.006}, "spin_in_its_sphere_in_HSE06": {"s": 0.003, "p": 0.002}, "isotropic_a_MHz": {"HSE06": 87.1, "DD-PBE0": 88.3, "r²SCAN": 104, "PBEsol": 130, "PBEsol on the mesh": 126}, "axial_b_MHz": {"HSE06": 3.28, "DD-PBE0": 3.35, "r²SCAN": 3.24, "PBEsol": 4.12, "PBEsol on the mesh": 4.13}, "principal_values_in_HSE06_MHz": [93.7, 84.7, 83.0], "axis_of_b_in_HSE06": "-0.07 0.17 0.98", "quadrupole_coupling_eQVzz/h_MHz": {"HSE06": 287, "DD-PBE0": 287, "r²SCAN": 278, "PBEsol": 280, "PBEsol on the mesh": 280}, "η_in_HSE06": 0.33}, {"nucleus": "¹⁷O", "count": 1, "place_Å": "-0.82 -0.96 -0.44", "from_the_nearest_atom_with_the_most_spin_Å": 1.34, "neighbours": "1 N at 1.34 Å and 2 In at 2.27 to 2.32 Å", "spin_on_each_atom": {"HSE06": 0.154, "DD-PBE0": 0.154, "r²SCAN": 0.155, "PBEsol": 0.162, "PBEsol on the mesh": 0.163}, "spin_in_its_sphere_in_HSE06": {"s": 0.003, "p": 0.114}, "isotropic_a_MHz": {"HSE06": -17.7, "DD-PBE0": -16.8, "r²SCAN": -26.1, "PBEsol": -7.05, "PBEsol on the mesh": -7.02}, "core's_part_of_a_in_HSE06_MHz": 21.5, "axial_b_MHz": {"HSE06": -28.2, "DD-PBE0": -28.1, "r²SCAN": -27.6, "PBEsol": -26.9, "PBEsol on the mesh": -27.0}, "principal_values_in_HSE06_MHz": [-74.0, 11.8, 9.16], "axis_of_b_in_HSE06": "0.42 -0.61 0.67", "quadrupole_coupling_eQVzz/h_MHz": {"HSE06": -11.4, "DD-PBE0": -11.3, "r²SCAN": -11.2, "PBEsol": -10.4, "PBEsol on the mesh": -10.4}, "η_in_HSE06": 0.22}, {"nucleus": "¹¹⁵In", "count": 1, "place_Å": "2.68 -0.29 0.93", "from_the_nearest_atom_with_the_most_spin_Å": 2.85, "neighbours": "6 O at 2.10 to 2.27 Å", "spin_on_each_atom": {"HSE06": 0.004, "DD-PBE0": 0.004, "r²SCAN": 0.005, "PBEsol": 0.007, "PBEsol on the mesh": 0.007}, "spin_in_its_sphere_in_HSE06": {"s": 0.002, "p": 0.001, "d": 0.001}, "isotropic_a_MHz": {"HSE06": 65.0, "DD-PBE0": 66.3, "r²SCAN": 81.2, "PBEsol": 107, "PBEsol on the mesh": 107}, "axial_b_MHz": {"HSE06": 2.64, "DD-PBE0": 2.7, "r²SCAN": 2.86, "PBEsol": 3.39, "PBEsol on the mesh": 3.4}, "principal_values_in_HSE06_MHz": [70.3, 62.9, 61.9], "axis_of_b_in_HSE06": "0.68 0.02 0.73", "quadrupole_coupling_eQVzz/h_MHz": {"HSE06": 215, "DD-PBE0": 215, "r²SCAN": 206, "PBEsol": 210, "PBEsol on the mesh": 209}, "η_in_HSE06": 0.06}, {"nucleus": "¹⁷O", "count": 1, "place_Å": "1.13 -0.03 -0.71", "from_the_nearest_atom_with_the_most_spin_Å": 1.34, "neighbours": "1 N at 1.34 Å and 2 In at 2.21 to 2.27 Å", "spin_on_each_atom": {"HSE06": 0.14, "DD-PBE0": 0.141, "r²SCAN": 0.141, "PBEsol": 0.146, "PBEsol on the mesh": 0.147}, "spin_in_its_sphere_in_HSE06": {"s": 0.002, "p": 0.106}, "isotropic_a_MHz": {"HSE06": -15.0, "DD-PBE0": -14.2, "r²SCAN": -23.5, "PBEsol": -6.07, "PBEsol on the mesh": -6.04}, "core's_part_of_a_in_HSE06_MHz": 19.8, "axial_b_MHz": {"HSE06": -26.7, "DD-PBE0": -26.6, "r²SCAN": -26.3, "PBEsol": -25.4, "PBEsol on the mesh": -25.6}, "principal_values_in_HSE06_MHz": [-68.4, 12.7, 10.5], "axis_of_b_in_HSE06": "-0.37 0.68 -0.63", "quadrupole_coupling_eQVzz/h_MHz": {"HSE06": -10.9, "DD-PBE0": -10.9, "r²SCAN": -10.8, "PBEsol": -9.97, "PBEsol on the mesh": -9.98}, "η_in_HSE06": 0.47}, {"nucleus": "¹¹⁵In", "count": 1, "place_Å": "0.03 -3.16 0.90", "from_the_nearest_atom_with_the_most_spin_Å": 3.28, "neighbours": "5 O at 2.11 to 2.16 Å", "spin_on_each_atom": {"HSE06": 0.005, "DD-PBE0": 0.005, "r²SCAN": 0.006, "PBEsol": 0.009, "PBEsol on the mesh": 0.009}, "spin_in_its_sphere_in_HSE06": {"s": 0.002, "p": 0.001, "d": 0.001}, "isotropic_a_MHz": {"HSE06": 39.9, "DD-PBE0": 40.8, "r²SCAN": 58.9, "PBEsol": 96.7, "PBEsol on the mesh": 93.8}, "axial_b_MHz": {"HSE06": 2.57, "DD-PBE0": 2.63, "r²SCAN": 2.97, "PBEsol": 3.71, "PBEsol on the mesh": 3.74}, "principal_values_in_HSE06_MHz": [45.1, 37.5, 37.2], "axis_of_b_in_HSE06": "-0.18 0.85 -0.49", "quadrupole_coupling_eQVzz/h_MHz": {"HSE06": 241, "DD-PBE0": 241, "r²SCAN": 227, "PBEsol": 228, "PBEsol on the mesh": 228}, "η_in_HSE06": 0.29}, {"nucleus": "¹¹⁵In", "count": 1, "place_Å": "-0.11 2.07 0.96", "from_the_nearest_atom_with_the_most_spin_Å": 2.29, "neighbours": "5 O at 2.09 to 2.23 Å and 1 N at 2.29 Å", "spin_on_each_atom": {"HSE06": 0.005, "DD-PBE0": 0.005, "r²SCAN": 0.004, "PBEsol": 0.007, "PBEsol on the mesh": 0.008}, "spin_in_its_sphere_in_HSE06": {"s": 0.001, "d": 0.002}, "isotropic_a_MHz": {"HSE06": 27.1, "DD-PBE0": 28.6, "r²SCAN": 33.3, "PBEsol": 68.5, "PBEsol on the mesh": 73.4}, "axial_b_MHz": {"HSE06": 2.72, "DD-PBE0": 2.78, "r²SCAN": 2.31, "PBEsol": 3.5, "PBEsol on the mesh": 3.51}, "principal_values_in_HSE06_MHz": [32.6, 24.8, 24.0], "axis_of_b_in_HSE06": "0.20 0.62 0.76", "quadrupole_coupling_eQVzz/h_MHz": {"HSE06": 130, "DD-PBE0": 129, "r²SCAN": 121, "PBEsol": 121, "PBEsol on the mesh": 121}, "η_in_HSE06": 0.41}, {"nucleus": "¹¹⁵In", "count": 1, "place_Å": "2.24 2.01 -1.78", "from_the_nearest_atom_with_the_most_spin_Å": 3.49, "neighbours": "5 O at 2.08 to 2.20 Å", "spin_on_each_atom": {"HSE06": 0.002, "DD-PBE0": 0.002, "r²SCAN": 0.002, "PBEsol": 0.003, "PBEsol on the mesh": 0.003}, "spin_in_its_sphere_in_HSE06": {"p": 0.001, "d": 0.001}, "isotropic_a_MHz": {"HSE06": 8.91, "DD-PBE0": 9.28, "r²SCAN": 15.5, "PBEsol": 27.1, "PBEsol on the mesh": 23.2}, "axial_b_MHz": {"HSE06": 1.6, "DD-PBE0": 1.63, "r²SCAN": 1.71, "PBEsol": 2.09, "PBEsol on the mesh": 2.08}, "principal_values_in_HSE06_MHz": [12.1, 7.48, 7.14], "axis_of_b_in_HSE06": "0.57 0.68 -0.46", "quadrupole_coupling_eQVzz/h_MHz": {"HSE06": 148, "DD-PBE0": 148, "r²SCAN": 141, "PBEsol": 142, "PBEsol on the mesh": 142}, "η_in_HSE06": 0.82}], "agreement_between_methods": {"about": "Each is against HSE06. The overlap is 1 − Σ|s − s′|/Σ(|s| + |s′|) over all atoms, and is 1 where their spins are the same. The counts and the mean are over the shells above that have a principal value of 5 MHz or more in HSE06, and the mean is of the changes' sizes, in the principal value whose axis lies nearest to that of HSE06's largest. DD-PBE0 has nearly HSE06's share of exact exchange in this host, so their agreement is little test.", "DD-PBE0": {"overlap_of_the_atoms'_spins": 1.0, "shells_with_the_same_sign_of_a": "8 of 8", "same_strongest_shell": true, "mean_change_in_the_largest_principal_value_percent": 2}, "r²SCAN": {"overlap_of_the_atoms'_spins": 0.98, "shells_with_the_same_sign_of_a": "8 of 8", "same_strongest_shell": true, "mean_change_in_the_largest_principal_value_percent": 24}, "PBEsol": {"overlap_of_the_atoms'_spins": 0.93, "shells_with_the_same_sign_of_a": "8 of 8", "same_strongest_shell": false, "mean_change_in_the_largest_principal_value_percent": 73}}, "host_crystal": {"space_group": "Ia-3", "primitive_cell_Å": ["5.0785 5.0785 5.0785", "5.0785 -5.0785 -5.0785", "-5.0785 5.0785 -5.0785"], "supercell_matrix": [[-1, 1, 0], [-1, -1, -2], [-1, -2, -1]], "nearest_image_Å": 14.4}, "run_times": ["a rough start in PBEsol or PBEsol+U, an HSE06 relaxation, and the couplings in HSE06 and then in the three other methods, and in PBEsol on a mesh, in VASP (161 atoms): 13,988 s on 32 vCPUs (AMD EPYC)."]}